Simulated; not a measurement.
{"formula": "KFeCl3", "space_group": "Pnma", "property": "infrared spectrum", "method": {"name": "r²SCAN+U (U = 2.5 eV on Fe), from the harmonic vibrations at Γ and the Born charges, with those charges from Berry phases, and with the electronic permittivity in HSE06", "program": "dft", "known_error": "In our tests of r²SCAN on 200 measured infrared and Raman lines of 41 crystals, half of the frequencies were within 1.6% and nine in ten within 7%, soft ones worst, but no intensity was compared with a measurement; none of those tests was on a magnet."}, "notes": ["By symmetry, the optical modes are 10Ag + 5B1g + 10B2g + 5B3g, seen in Raman spectra alone; 9B1u + 4B2u + 9B3u, seen in infrared spectra alone; and 5Au, seen in neither.", "Only a few kinds of bond are examined in naming a mode's motion, so it may also stretch others.", "The lines are at their harmonic, transverse frequencies. Stability away from Γ wasn't calculated. Intensities are areas, averaged over directions and for a mole of the formula as it's written. A relative one has the largest as 100, and is null where symmetry forbids the line. Brackets give the direction of the field that is absorbed. Only the main shares of the kinetic energy are given.", "The remaining notes are on the crystal's structure and ground state.", "In our tests on five chlorides and bromides, the gap in r²SCAN with a U was up to 1.5 eV too narrow.", "r²SCAN+U can choose the wrong magnetic order, or give one to a crystal that really has none."], "caution": "Some of these results are doubtful; see the notes after them.", "structure": {"cell": {"a": 8.776, "b": 3.859, "c": 14.117}, "sites": [["K", "4c", 0.06, 0.25, 0.1732], ["Fe", "4c", 0.3363, 0.25, 0.9483], ["Cl", "4c", 0.2262, 0.25, 0.7954], ["Cl", "4c", 0.3237, 0.25, 0.5071], ["Cl", "4c", 0.478, 0.25, 0.099]], "relaxed_in": "r²SCAN+U (U = 2.5 eV on Fe)", "starting_structure": "a measured one from the Crystallography Open Database"}, "values": {"infrared_active_lines": 22, "strongest_line_cm-1": 172, "its_intensity_km_per_mol": 148, "total_intensity_km_per_mol": 682, "highest_polar_longitudinal_frequency_cm-1": 314, "lines": [{"frequency_cm-1": 42, "symmetry": "B1u (∥ c)", "relative_intensity": 0, "raman_active": false, "kinetic_energy": "Cl 57%, Fe 38%"}, {"frequency_cm-1": 42, "symmetry": "Au", "relative_intensity": null, "raman_active": false, "kinetic_energy": "Cl 51%, Fe 45%"}, {"frequency_cm-1": 54, "symmetry": "Ag", "relative_intensity": null, "raman_active": true, "kinetic_energy": "Cl 50%, K 32%, Fe 17%"}, {"frequency_cm-1": 65, "symmetry": "B3u (∥ a)", "relative_intensity": 2, "raman_active": false, "kinetic_energy": "Cl 56%, Fe 36%"}, {"frequency_cm-1": 68, "symmetry": "B1g", "relative_intensity": null, "raman_active": true, "kinetic_energy": "K 63%, Cl 36%"}, {"frequency_cm-1": 69, "symmetry": "Ag", "relative_intensity": null, "raman_active": true, "kinetic_energy": "K 53%, Cl 26%, Fe 21%"}, {"frequency_cm-1": 70, "symmetry": "B2g", "relative_intensity": null, "raman_active": true, "kinetic_energy": "Cl 50%, Fe 37%"}, {"frequency_cm-1": 79, "symmetry": "B3g", "relative_intensity": null, "raman_active": true, "kinetic_energy": "Fe 52%, Cl 31%, K 17%"}, {"frequency_cm-1": 80, "symmetry": "B3u (∥ a)", "relative_intensity": 13, "raman_active": false, "kinetic_energy": "Cl 56%, K 34%"}, {"frequency_cm-1": 82, "symmetry": "B2u (∥ b)", "relative_intensity": 0, "raman_active": false, "kinetic_energy": "K 48%, Cl 27%, Fe 25%"}, {"frequency_cm-1": 83, "symmetry": "B1g", "relative_intensity": null, "raman_active": true, "kinetic_energy": "Fe 68%, Cl 28%"}, {"frequency_cm-1": 93, "symmetry": "B1u (∥ c)", "relative_intensity": 5, "raman_active": false, "kinetic_energy": "Cl 58%, K 34%"}, {"frequency_cm-1": 96, "symmetry": "Au", "relative_intensity": null, "raman_active": false, "kinetic_energy": "K 93%"}, {"frequency_cm-1": 96, "symmetry": "B3u (∥ a)", "relative_intensity": 0, "raman_active": false, "kinetic_energy": "K 81%"}, {"frequency_cm-1": 98, "symmetry": "B3g", "relative_intensity": null, "raman_active": true, "kinetic_energy": "K 81%"}, {"frequency_cm-1": 103, "symmetry": "B2g", "relative_intensity": null, "raman_active": true, "kinetic_energy": "K 62%, Cl 31%"}, {"frequency_cm-1": 109, "symmetry": "Ag", "relative_intensity": null, "raman_active": true, "kinetic_energy": "Cl 48%, K 34%, Fe 17%"}, {"frequency_cm-1": 113, "symmetry": "B2g", "relative_intensity": null, "raman_active": true, "kinetic_energy": "K 36%, Cl 32%, Fe 32%"}, {"frequency_cm-1": 119, "symmetry": "B1u (∥ c)", "relative_intensity": 7, "raman_active": false, "kinetic_energy": "K 84%"}, {"frequency_cm-1": 120, "symmetry": "B3g", "relative_intensity": null, "raman_active": true, "kinetic_energy": "Cl 90%"}, {"frequency_cm-1": 120, "symmetry": "Au", "relative_intensity": null, "raman_active": false, "kinetic_energy": "Cl 91%"}, {"frequency_cm-1": 126, "symmetry": "Ag", "relative_intensity": null, "raman_active": true, "kinetic_energy": "Cl 60%, Fe 27%"}, {"frequency_cm-1": 128, "symmetry": "B2g", "relative_intensity": null, "raman_active": true, "kinetic_energy": "Cl 62%, K 19%, Fe 19%"}, {"frequency_cm-1": 129, "symmetry": "B2u (∥ b)", "relative_intensity": 56, "raman_active": false, "kinetic_energy": "Cl 75%", "motion": "stretches Fe–Cl"}, {"frequency_cm-1": 134, "symmetry": "B1u (∥ c)", "relative_intensity": 33, "raman_active": false, "kinetic_energy": "Cl 51%, K 48%"}, {"frequency_cm-1": 134, "symmetry": "Au", "relative_intensity": null, "raman_active": false, "kinetic_energy": "Cl 86%", "motion": "stretches Fe–Cl"}, {"frequency_cm-1": 135, "symmetry": "B1g", "relative_intensity": null, "raman_active": true, "kinetic_energy": "Cl 61%, K 31%"}, {"frequency_cm-1": 135, "symmetry": "B2g", "relative_intensity": null, "raman_active": true, "kinetic_energy": "Cl 44%, K 44%"}, {"frequency_cm-1": 135, "symmetry": "Ag", "relative_intensity": null, "raman_active": true, "kinetic_energy": "K 48%, Cl 31%, Fe 21%"}, {"frequency_cm-1": 137, "symmetry": "B3u (∥ a)", "relative_intensity": 18, "raman_active": false, "kinetic_energy": "Cl 57%, K 40%"}, {"frequency_cm-1": 141, "symmetry": "B2u (∥ b)", "relative_intensity": 7, "raman_active": false, "kinetic_energy": "Cl 77%, K 22%"}, {"frequency_cm-1": 144, "symmetry": "B1g", "relative_intensity": null, "raman_active": true, "kinetic_energy": "Cl 97%", "motion": "stretches Fe–Cl"}, {"frequency_cm-1": 144, "symmetry": "B3g", "relative_intensity": null, "raman_active": true, "kinetic_energy": "Cl 96%", "motion": "stretches Fe–Cl"}, {"frequency_cm-1": 161, "symmetry": "Ag", "relative_intensity": null, "raman_active": true, "kinetic_energy": "Cl 81%, K 18%"}, {"frequency_cm-1": 161, "symmetry": "B1u (∥ c)", "relative_intensity": 0, "raman_active": false, "kinetic_energy": "Cl 75%, Fe 20%"}, {"frequency_cm-1": 163, "symmetry": "B3u (∥ a)", "relative_intensity": 49, "raman_active": false, "kinetic_energy": "Cl 61%, Fe 26%"}, {"frequency_cm-1": 163, "symmetry": "B2g", "relative_intensity": null, "raman_active": true, "kinetic_energy": "Cl 75%, K 19%"}, {"frequency_cm-1": 172, "symmetry": "B2u (∥ b)", "relative_intensity": 100, "raman_active": false, "kinetic_energy": "Cl 68%, Fe 32%", "motion": "stretches Fe–Cl"}, {"frequency_cm-1": 173, "symmetry": "Au", "relative_intensity": null, "raman_active": false, "kinetic_energy": "Cl 68%, Fe 31%", "motion": "stretches Fe–Cl"}, {"frequency_cm-1": 181, "symmetry": "B3u (∥ a)", "relative_intensity": 0, "raman_active": false, "kinetic_energy": "Cl 98%"}, {"frequency_cm-1": 185, "symmetry": "Ag", "relative_intensity": null, "raman_active": true, "kinetic_energy": "Cl 83%, Fe 17%"}, {"frequency_cm-1": 189, "symmetry": "B1u (∥ c)", "relative_intensity": 2, "raman_active": false, "kinetic_energy": "Cl 92%", "motion": "stretches Fe–Cl"}, {"frequency_cm-1": 189, "symmetry": "B2g", "relative_intensity": null, "raman_active": true, "kinetic_energy": "Cl 85%"}, {"frequency_cm-1": 193, "symmetry": "B3g", "relative_intensity": null, "raman_active": true, "kinetic_energy": "Cl 78%, Fe 21%", "motion": "stretches Fe–Cl"}, {"frequency_cm-1": 194, "symmetry": "B1g", "relative_intensity": null, "raman_active": true, "kinetic_energy": "Cl 79%, Fe 20%", "motion": "stretches Fe–Cl"}, {"frequency_cm-1": 197, "symmetry": "B3u (∥ a)", "relative_intensity": 46, "raman_active": false, "kinetic_energy": "Cl 59%, Fe 38%", "motion": "stretches Fe–Cl"}, {"frequency_cm-1": 204, "symmetry": "B1u (∥ c)", "relative_intensity": 8, "raman_active": false, "kinetic_energy": "Cl 54%, Fe 42%", "motion": "stretches Fe–Cl"}, {"frequency_cm-1": 220, "symmetry": "Ag", "relative_intensity": null, "raman_active": true, "kinetic_energy": "Cl 62%, Fe 37%", "motion": "stretches Fe–Cl"}, {"frequency_cm-1": 224, "symmetry": "B2g", "relative_intensity": null, "raman_active": true, "kinetic_energy": "Cl 65%, Fe 34%", "motion": "stretches Fe–Cl"}, {"frequency_cm-1": 239, "symmetry": "Ag", "relative_intensity": null, "raman_active": true, "kinetic_energy": "Cl 99%", "motion": "stretches Fe–Cl"}, {"frequency_cm-1": 241, "symmetry": "B2g", "relative_intensity": null, "raman_active": true, "kinetic_energy": "Cl 96%", "motion": "stretches Fe–Cl"}, {"frequency_cm-1": 247, "symmetry": "B3u (∥ a)", "relative_intensity": 0, "raman_active": false, "kinetic_energy": "Cl 99%", "motion": "stretches Fe–Cl"}, {"frequency_cm-1": 247, "symmetry": "B1u (∥ c)", "relative_intensity": 7, "raman_active": false, "kinetic_energy": "Cl 94%", "motion": "stretches Fe–Cl"}, {"frequency_cm-1": 270, "symmetry": "B1u (∥ c)", "relative_intensity": 95, "raman_active": false, "kinetic_energy": "Cl 50%, Fe 49%", "motion": "stretches Fe–Cl"}, {"frequency_cm-1": 282, "symmetry": "Ag", "relative_intensity": null, "raman_active": true, "kinetic_energy": "Cl 59%, Fe 41%", "motion": "stretches Fe–Cl"}, {"frequency_cm-1": 299, "symmetry": "B2g", "relative_intensity": null, "raman_active": true, "kinetic_energy": "Cl 58%, Fe 40%", "motion": "stretches Fe–Cl"}, {"frequency_cm-1": 304, "symmetry": "B3u (∥ a)", "relative_intensity": 11, "raman_active": false, "kinetic_energy": "Fe 53%, Cl 46%", "motion": "stretches Fe–Cl"}]}, "ground_state": {"method": "r²SCAN+U", "program": "dft", "energy_above_hull_meV_per_atom": 0, "magnetic_order": "antiferromagnetic", "kind_of_order_is_decided_in_this_method": false}, "notes_on_the_results": {"notes": ["The field's k-mesh was a little too coarse. So HSE06's response is corrected by half of the change that PBEsol+U shows from that mesh to a converged one, since HSE06's electronic permittivity changed by about that share in our tests. Uncorrected, the mean electronic permittivity is 2.91. In our tests HSE06's electronic permittivity was 5% below the measured one in MnO, and 7 to 25% below PBEsol+U's in four oxides.", "The second strongest line, at 270 cm⁻¹, is 95% as strong as the strongest, so a small error could make them change places.", "The Born charges, as means over directions and each element's atoms, are 1.24 for K, 2.11 for Fe and −1.12 for Cl. A line's dipole needn't follow from the mean Born charges, since their principal values run from 1.59 to 2.37 for Fe and from −1.53 to −0.76 for Cl.", "The remaining notes are on the crystal's structure and ground state.", "An atom of Fe has a shortest bond of 2.36 Å, against 2.49 in the starting structure.", "The magnetic order is undecided, since the lowest states are too close to rank with confidence."]}, "run_times": {"this_property": ["r²SCAN+U finite-difference Γ-point phonons with their ground state (20 atoms, 20 k-points, spin-polarised): 21 min on 16 vCPUs (Intel Xeon).", "r²SCAN+U single point with Berry-phase polarisation, 21 runs (20 atoms, 36 k-points, spin-polarised): 24 to 84 s each on 16 vCPUs (Intel Xeon), summing to 17 min.", "HSE06 single point (20 atoms, 6 k-points, spin-polarised): 4.2 min on 16 vCPUs (Intel Xeon).", "HSE06 DFPT permittivity and Born charges with their ground state (20 atoms, 6 k-points, spin-polarised): 27 min on 32 vCPUs (Intel Xeon).", "PBEsol+U single point, 4 runs (20 atoms, spin-polarised): from 15 s (12 k-points, light settings) to 26 s (20 k-points) on 4 vCPUs, summing to 87 s.", "PBEsol+U single point (20 atoms, 84 k-points, spin-polarised): 18 s on 16 vCPUs (AMD EPYC).", "PBEsol+U search for the lowest filling of the orbitals, 2 runs (20 atoms, 6 k-points, spin-polarised, light settings): 22 to 50 s each on 4 vCPUs.", "PBEsol+U single point with band energies, 3 runs (20 atoms, 84 k-points, spin-polarised): from 44 s (bands at 120 k-points) to 48 s (bands at 96 k-points) on 16 vCPUs (Intel Xeon), summing to 2.3 min.", "PBEsol+U DFPT permittivity and Born charges with their ground state, 2 runs (20 atoms, spin-polarised): 99 s (6 k-points) and 4.8 min (20 k-points, 80-point k-mesh for the field's response in a reduced basis) on 16 vCPUs (Intel Xeon).", "Together these used 28 vCPU-hours."]}}